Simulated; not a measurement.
{"material": "amorphous Al₀.₆Mg₀.₄O₀.₉₅N₀.₂₄ on GaN", "family": "amorphous insulators on GaN and silicon carbide", "design": {"channel": "GaN", "host": "Al", "guest": "Mg", "share": 0.4, "nitrogen": 0.2}, "what": "one periodic stack of amorphous Al₀.₆Mg₀.₄O₀.₉₅N₀.₂₄ and GaN(0001), with two interfaces", "formula": "Al39Ga120Mg26H18N137O68", "method": "Quenched from the melt with the learned potential PET-MAD, and partly relaxed in r²SCAN with the channel's inner planes held. The barriers use this stack's line-up, HSE06 edges for the channel, and dielectric-dependent PBE0 edges for the vibrating glass. The channel is two mirrored halves, whose backs are capped with hydrogen and face each other across a gap.", "check_against_measurements": {"summary": "Barriers for holes were compared with 18 photoemission values from three groups, mostly of simple oxides on GaN. A change of insulator within one group's values was 0.63 eV off, against 1.03 eV for predicting no change, but among the metal oxides alone it was hardly better than predicting no change. Barriers for electrons failed the same check (1.6 eV off, no better than no change), and oxynitrides, the interface's own dipole and the other properties are unchecked.", "properties": {"barrier for holes": {"bar": "missed, with an error in a change of 0.63 eV, where 0.5 was allowed and predicting no change gives 1.03", "least_change_taken_as_resolved": "0.65 eV"}}, "failed": {"barrier for electrons": "an error in a change of 1.63 eV, against a bar of 0.50 and 1.60 for predicting no change"}}, "known_limit": "Against 12 measured cases on GaN and SiC, ten of this method's conduction edges were within about 0.8 eV, as often high as low. MgO's was about 3 eV too low, and that of an oxide of Al and Ti 1.5 eV too high. So a change in the barrier for electrons between insulators was no better than predicting none.", "caveats": ["By our own rule, a cell is partly crystallised if its cations' strongest Bragg peak is over half a perfect crystal's. Glassy ones have 0.15 to 0.4 of it, and some lie between.", "The hybrid's gaps of these glasses can miss those of real films by about 2 eV either way. Silica's is 9.9 eV against a measured 8.9 (Afanas'ev and Stesmans, 2000), and MgO's barriers on GaN are 2.3 eV for holes and 0.1 for electrons, against a measured 1.2 and 2.8 (Supardan and colleagues, 2019)."], "against_photoemission": "This very pair wasn't compared. In the check's Al₂O₃ on GaN, the insulator's conduction edge over the channel's valence edge is 0.13 eV above the median of 3 series of measurements (whose values span 0.8 eV), and the barrier for holes is within 0.1 eV of the median of 2 series of measurements (whose values span 0.8 eV). In the check's Al₀.₆₄Ti₀.₃₆O₁.₆₈ on GaN, the insulator's conduction edge over the channel's valence edge is 1.55 eV above one group's measured value, and the barrier for holes is 0.66 eV above one group's measured value. Nitrogen moves the valence edge, and this design may miss by another amount.", "quench_ps": 13.8, "partly_crystallised": false, "strongest_bragg_peak_of_the_cations": 0.155, "barriers_ev": {"electrons": 1.483, "holes": 0.645}, "r2scan_gap_at_one_k_point_ev": 1.553, "largest_force_left_ev_angstrom": 0.06, "structure_from_learned_potential": {"lattice_angstrom": [[9.567, 5.524, 0.0], [-9.567, 5.524, 0.0], [0.0, 0.0, 47.498]], "sites_fractional": [["Ga", 0.0053, 0.5109, 0.591], ["Ga", 0.1646, 0.8375, 0.5879], ["Ga", 0.999, 0.0059, 0.5895], ["Ga", 0.1653, 0.3393, 0.5908], ["Ga", 0.335, 0.6743, 0.5921], ["Ga", 0.3343, 0.1715, 0.5861], ["Ga", 0.4969, 0.5052, 0.5872], ["Ga", 0.6767, 0.8443, 0.5934], ["Ga", 0.503, 0.004, 0.5911], ["Ga", 0.6636, 0.3382, 0.589], ["Ga", 0.8266, 0.6668, 0.5935], ["Ga", 0.8331, 0.1855, 0.5943], ["N", 0.1701, 0.6742, 0.5768], ["N", 0.3351, 0.0025, 0.5766], ["N", 0.1656, 0.1723, 0.5767], ["N", 0.3282, 0.5063, 0.5765], ["N", 0.5049, 0.8368, 0.5785], ["N", 0.4995, 0.3378, 0.5748], ["N", 0.6692, 0.6749, 0.5769], ["N", 0.8361, 0.0157, 0.5788], ["N", 0.6659, 0.1724, 0.5771], ["N", 0.835, 0.506, 0.5786], ["N", 0.9937, 0.8338, 0.5776], ["N", 0.9996, 0.3415, 0.5776], ["Ga", 0.1674, 0.6667, 0.5358], ["Ga", 0.3344, 0.9997, 0.5353], ["Ga", 0.1658, 0.1678, 0.5354], ["Ga", 0.3319, 0.5008, 0.5358], ["Ga", 0.5009, 0.833, 0.5369], ["Ga", 0.5006, 0.3342, 0.5345], ["Ga", 0.6682, 0.6689, 0.5361], ["Ga", 0.8326, 0.0023, 0.537], ["Ga", 0.6672, 0.1669, 0.5362], ["Ga", 0.8342, 0.5016, 0.5366], ["Ga", 0.9979, 0.8324, 0.5361], ["Ga", 0.9991, 0.3335, 0.5366], ["N", 0.0, 0.5, 0.5226], ["N", 0.1667, 0.8333, 0.5226], ["N", 0.0, 0.0, 0.5226], ["N", 0.1667, 0.3333, 0.5226], ["N", 0.3333, 0.6667, 0.5226], ["N", 0.3333, 0.1667, 0.5226], ["N", 0.5, 0.5, 0.5226], ["N", 0.6667, 0.8333, 0.5226], ["N", 0.5, 0.0, 0.5226], ["N", 0.6667, 0.3333, 0.5226], ["N", 0.8333, 0.6667, 0.5226], ["N", 0.8333, 0.1667, 0.5226], ["Ga", 0.0, 0.5, 0.4813], ["Ga", 0.1667, 0.8333, 0.4813], ["Ga", 0.0, 0.0, 0.4813], ["Ga", 0.1667, 0.3333, 0.4813], ["Ga", 0.3333, 0.6667, 0.4813], ["Ga", 0.3333, 0.1667, 0.4813], ["Ga", 0.5, 0.5, 0.4813], ["Ga", 0.6667, 0.8333, 0.4813], ["Ga", 0.5, 0.0, 0.4813], ["Ga", 0.6667, 0.3333, 0.4813], ["Ga", 0.8333, 0.6667, 0.4813], ["Ga", 0.8333, 0.1667, 0.4813], ["N", 0.1667, 0.6667, 0.4679], ["N", 0.3333, 1.0, 0.4679], ["N", 0.1667, 0.1667, 0.4679], ["N", 0.3333, 0.5, 0.4679], ["N", 0.5, 0.8333, 0.4679], ["N", 0.5, 0.3333, 0.4679], ["N", 0.6667, 0.6667, 0.4679], ["N", 0.8333, 1.0, 0.4679], ["N", 0.6667, 0.1667, 0.4679], ["N", 0.8333, 0.5, 0.4679], ["N", 0.0, 0.8333, 0.4679], ["N", 1.0, 0.3333, 0.4679], ["Ga", 0.1667, 0.6667, 0.4267], ["Ga", 0.3333, 1.0, 0.4267], ["Ga", 0.1667, 0.1667, 0.4267], ["Ga", 0.3333, 0.5, 0.4267], ["Ga", 0.5, 0.8333, 0.4267], ["Ga", 0.5, 0.3333, 0.4267], ["Ga", 0.6667, 0.6667, 0.4267], ["Ga", 0.8333, 1.0, 0.4267], ["Ga", 0.6667, 0.1667, 0.4267], ["Ga", 0.8333, 0.5, 0.4267], ["Ga", 0.0, 0.8333, 0.4267], ["Ga", 1.0, 0.3333, 0.4267], ["N", 0.0, 0.5, 0.4132], ["N", 0.1667, 0.8333, 0.4132], ["N", 0.0, 0.0, 0.4132], ["N", 0.1667, 0.3333, 0.4132], ["N", 0.3333, 0.6667, 0.4132], ["N", 0.3333, 0.1667, 0.4132], ["N", 0.5, 0.5, 0.4132], ["N", 0.6667, 0.8333, 0.4132], ["N", 0.5, 0.0, 0.4132], ["N", 0.6667, 0.3333, 0.4132], ["N", 0.8333, 0.6667, 0.4132], ["N", 0.8333, 0.1667, 0.4132], ["Ga", 0.0, 0.5, 0.372], ["Ga", 0.1667, 0.8333, 0.372], ["Ga", 0.0, 0.0, 0.372], ["Ga", 0.1667, 0.3333, 0.372], ["Ga", 0.3333, 0.6667, 0.372], ["Ga", 0.3333, 0.1667, 0.372], ["Ga", 0.5, 0.5, 0.372], ["Ga", 0.6667, 0.8333, 0.372], ["Ga", 0.5, 0.0, 0.372], ["Ga", 0.6667, 0.3333, 0.372], ["Ga", 0.8333, 0.6667, 0.372], ["Ga", 0.8333, 0.1667, 0.372], ["N", 0.1667, 0.6667, 0.3585], ["N", 0.3333, 1.0, 0.3585], ["N", 0.1667, 0.1667, 0.3585], ["N", 0.3333, 0.5, 0.3585], ["N", 0.5, 0.8333, 0.3585], ["N", 0.5, 0.3333, 0.3585], ["N", 0.6667, 0.6667, 0.3585], ["N", 0.8333, 1.0, 0.3585], ["N", 0.6667, 0.1667, 0.3585], ["N", 0.8333, 0.5, 0.3585], ["N", 0.0, 0.8333, 0.3585], ["N", 1.0, 0.3333, 0.3585], ["H", 0.3333, 1.0, 0.337], ["H", 0.1667, 0.1667, 0.337], ["H", 0.3333, 0.5, 0.337], ["H", 0.5, 0.8333, 0.337], ["H", 0.6667, 0.6667, 0.337], ["H", 0.6667, 0.1667, 0.337], ["H", 0.8333, 0.5, 0.337], ["H", 0.0, 0.8333, 0.337], ["H", 1.0, 0.3333, 0.337], ["Ga", 0.0013, 0.4922, 0.0005], ["Ga", 0.1681, 0.8294, 0.0014], ["Ga", 0.0086, 0.9971, 0.9999], ["Ga", 0.1767, 0.326, 0.997], ["Ga", 0.333, 0.6637, 0.9999], ["Ga", 0.3365, 0.1585, 0.9975], ["Ga", 0.5008, 0.4957, 0.0071], ["Ga", 0.6726, 0.8309, 0.0004], ["Ga", 0.5029, 0.9869, 0.9945], ["Ga", 0.6705, 0.3256, 0.9973], ["Ga", 0.8392, 0.6639, 0.003], ["Ga", 0.838, 0.1648, 0.0068], ["N", 0.1657, 0.6601, 0.0141], ["N", 0.3414, 0.996, 0.0121], ["N", 0.1743, 0.1618, 0.0131], ["N", 0.335, 0.4981, 0.0138], ["N", 0.5035, 0.8278, 0.0125], ["N", 0.5014, 0.3272, 0.0127], ["N", 0.6681, 0.6633, 0.0149], ["N", 0.8408, 0.9985, 0.0142], ["N", 0.6665, 0.1584, 0.0129], ["N", 0.8346, 0.4921, 0.0134], ["N", 0.0036, 0.8308, 0.0153], ["N", 0.0081, 0.3293, 0.0133], ["Ga", 0.1665, 0.6662, 0.0549], ["Ga", 0.3353, 1.0, 0.0536], ["Ga", 0.1681, 0.1663, 0.0541], ["Ga", 0.3317, 0.5, 0.0552], ["Ga", 0.5002, 0.8338, 0.0539], ["Ga", 0.4997, 0.3301, 0.0548], ["Ga", 0.6677, 0.6677, 0.056], ["Ga", 0.8347, 0.9987, 0.0556], ["Ga", 0.6642, 0.165, 0.0545], ["Ga", 0.8332, 0.4981, 0.0546], ["Ga", 0.0011, 0.8338, 0.0556], ["Ga", 0.0028, 0.3345, 0.0552], ["N", 0.0, 0.5, 0.0682], ["N", 0.1667, 0.8333, 0.0682], ["N", 0.0, 0.0, 0.0682], ["N", 0.1667, 0.3333, 0.0682], ["N", 0.3333, 0.6667, 0.0682], ["N", 0.3333, 0.1667, 0.0682], ["N", 0.5, 0.5, 0.0682], ["N", 0.6667, 0.8333, 0.0682], ["N", 0.5, 0.0, 0.0682], ["N", 0.6667, 0.3333, 0.0682], ["N", 0.8333, 0.6667, 0.0682], ["N", 0.8333, 0.1667, 0.0682], ["Ga", 0.0, 0.5, 0.1094], ["Ga", 0.1667, 0.8333, 0.1094], ["Ga", 0.0, 0.0, 0.1094], ["Ga", 0.1667, 0.3333, 0.1094], ["Ga", 0.3333, 0.6667, 0.1094], ["Ga", 0.3333, 0.1667, 0.1094], ["Ga", 0.5, 0.5, 0.1094], ["Ga", 0.6667, 0.8333, 0.1094], ["Ga", 0.5, 0.0, 0.1094], ["Ga", 0.6667, 0.3333, 0.1094], ["Ga", 0.8333, 0.6667, 0.1094], ["Ga", 0.8333, 0.1667, 0.1094], ["N", 0.1667, 0.6667, 0.1228], ["N", 0.3333, 1.0, 0.1228], ["N", 0.1667, 0.1667, 0.1228], ["N", 0.3333, 0.5, 0.1228], ["N", 0.5, 0.8333, 0.1228], ["N", 0.5, 0.3333, 0.1228], ["N", 0.6667, 0.6667, 0.1228], ["N", 0.8333, 1.0, 0.1228], ["N", 0.6667, 0.1667, 0.1228], ["N", 0.8333, 0.5, 0.1228], ["N", 0.0, 0.8333, 0.1228], ["N", 1.0, 0.3333, 0.1228], ["Ga", 0.1667, 0.6667, 0.164], ["Ga", 0.3333, 1.0, 0.164], ["Ga", 0.1667, 0.1667, 0.164], ["Ga", 0.3333, 0.5, 0.164], ["Ga", 0.5, 0.8333, 0.164], ["Ga", 0.5, 0.3333, 0.164], ["Ga", 0.6667, 0.6667, 0.164], ["Ga", 0.8333, 1.0, 0.164], ["Ga", 0.6667, 0.1667, 0.164], ["Ga", 0.8333, 0.5, 0.164], ["Ga", 0.0, 0.8333, 0.164], ["Ga", 1.0, 0.3333, 0.164], ["N", 0.0, 0.5, 0.1775], ["N", 0.1667, 0.8333, 0.1775], ["N", 0.0, 0.0, 0.1775], ["N", 0.1667, 0.3333, 0.1775], ["N", 0.3333, 0.6667, 0.1775], ["N", 0.3333, 0.1667, 0.1775], ["N", 0.5, 0.5, 0.1775], ["N", 0.6667, 0.8333, 0.1775], ["N", 0.5, 0.0, 0.1775], ["N", 0.6667, 0.3333, 0.1775], ["N", 0.8333, 0.6667, 0.1775], ["N", 0.8333, 0.1667, 0.1775], ["Ga", 0.0, 0.5, 0.2187], ["Ga", 0.1667, 0.8333, 0.2187], ["Ga", 0.0, 0.0, 0.2187], ["Ga", 0.1667, 0.3333, 0.2187], ["Ga", 0.3333, 0.6667, 0.2187], ["Ga", 0.3333, 0.1667, 0.2187], ["Ga", 0.5, 0.5, 0.2187], ["Ga", 0.6667, 0.8333, 0.2187], ["Ga", 0.5, 0.0, 0.2187], ["Ga", 0.6667, 0.3333, 0.2187], ["Ga", 0.8333, 0.6667, 0.2187], ["Ga", 0.8333, 0.1667, 0.2187], ["N", 0.1667, 0.6667, 0.2322], ["N", 0.3333, 1.0, 0.2322], ["N", 0.1667, 0.1667, 0.2322], ["N", 0.3333, 0.5, 0.2322], ["N", 0.5, 0.8333, 0.2322], ["N", 0.5, 0.3333, 0.2322], ["N", 0.6667, 0.6667, 0.2322], ["N", 0.8333, 1.0, 0.2322], ["N", 0.6667, 0.1667, 0.2322], ["N", 0.8333, 0.5, 0.2322], ["N", 0.0, 0.8333, 0.2322], ["N", 1.0, 0.3333, 0.2322], ["H", 0.3333, 1.0, 0.2537], ["H", 0.1667, 0.1667, 0.2537], ["H", 0.3333, 0.5, 0.2537], ["H", 0.5, 0.8333, 0.2537], ["H", 0.6667, 0.6667, 0.2537], ["H", 0.6667, 0.1667, 0.2537], ["H", 0.8333, 0.5, 0.2537], ["H", 0.0, 0.8333, 0.2537], ["H", 1.0, 0.3333, 0.2537], ["O", 0.3168, 0.2261, 0.8931], ["O", 0.4853, 0.0996, 0.9088], ["Mg", 0.3553, 0.539, 0.9393], ["O", 0.5232, 0.6268, 0.6732], ["Al", 0.1389, 0.8492, 0.6885], ["Al", 0.8529, 0.8288, 0.9493], ["Al", 0.7083, 0.2806, 0.6525], ["O", 0.2005, 0.0241, 0.6752], ["O", 0.3787, 0.0713, 0.8541], ["Mg", 0.5494, 0.7668, 0.8745], ["O", 0.6265, 0.3344, 0.6276], ["Al", 0.4354, 0.1051, 0.8168], ["O", 0.3919, 0.4292, 0.7233], ["Al", 0.1912, 0.9646, 0.8643], ["O", 0.8694, 0.2924, 0.7796], ["Mg", 0.6068, 0.4519, 0.7995], ["O", 0.0594, 0.6653, 0.6789], ["N", 0.8579, 0.3807, 0.8357], ["O", 0.5473, 0.1765, 0.6732], ["Mg", 0.166, 0.9627, 0.9389], ["Mg", 0.0119, 0.6062, 0.8324], ["O", 0.183, 0.4738, 0.9153], ["Al", 0.5133, 0.6906, 0.7998], ["Mg", 0.0822, 0.4016, 0.7918], ["O", 0.874, 0.8282, 0.9139], ["O", 0.1331, 0.1931, 0.711], ["O", 0.1538, 0.3545, 0.6299], ["Al", 0.9233, 0.3449, 0.745], ["N", 0.4971, 0.483, 0.9288], ["O", 0.0428, 0.7229, 0.7921], ["O", 0.098, 0.6598, 0.9147], ["O", 0.7859, 0.6468, 0.6329], ["Mg", 0.512, 0.7711, 0.6936], ["Mg", 0.3307, 0.5095, 0.6451], ["N", 0.6745, 0.9652, 0.9017], ["Al", 0.7495, 0.5274, 0.7366], ["O", 0.5314, 0.0054, 0.6291], ["O", 0.9276, 0.9954, 0.7439], ["N", 0.5323, 0.999, 0.9548], ["Mg", 0.1825, 0.2309, 0.8665], ["O", 0.82, 0.6712, 0.9654], ["Al", 0.3278, 0.34, 0.8055], ["Al", 0.9475, 0.0188, 0.8311], ["Al", 0.0156, 0.3731, 0.6449], ["O", 0.6038, 0.4154, 0.7582], ["O", 0.89, 0.2169, 0.9395], ["Al", 0.1845, 0.708, 0.6464], ["O", 0.2997, 0.8542, 0.673], ["Al", 0.5152, 0.1532, 0.9456], ["Al", 0.6105, 0.5051, 0.8981], ["Mg", 0.5477, 0.1128, 0.7132], ["Al", 0.7713, 0.6883, 0.8518], ["O", 0.4865, 0.9658, 0.744], ["O", 0.4618, 0.5128, 0.7953], ["O", 0.4498, 0.6901, 0.8356], ["Al", 0.2344, 0.7593, 0.7901], ["Al", 0.4223, 0.3199, 0.7486], ["Al", 0.2391, 0.4654, 0.7223], ["O", 0.943, 0.8239, 0.6777], ["Al", 0.2076, 0.6199, 0.8952], ["Al", 0.789, 0.4201, 0.8679], ["O", 0.0277, 0.0007, 0.6286], ["N", 0.0804, 0.4079, 0.6854], ["O", 0.3187, 0.6753, 0.6324], ["O", 0.746, 0.6279, 0.8165], ["O", 0.8891, 0.1387, 0.823], ["Al", 0.0671, 0.3543, 0.9416], ["O", 0.8461, 0.1938, 0.7198], ["Mg", 0.0075, 0.9765, 0.7079], ["Mg", 0.6653, 0.5048, 0.9492], ["Al", 0.9725, 0.4932, 0.6952], ["N", 0.6862, 0.8217, 0.7848], ["O", 0.1204, 0.8162, 0.8428], ["O", 0.82, 0.703, 0.7556], ["O", 0.1554, 0.5529, 0.8616], ["N", 0.6584, 0.3209, 0.9584], ["Al", 0.5181, 0.4944, 0.6949], ["Mg", 0.0252, 0.7091, 0.7495], ["O", 0.8309, 0.8704, 0.8518], ["O", 0.8561, 0.354, 0.8933], ["O", 0.6242, 0.6317, 0.8737], ["N", 0.5922, 0.9756, 0.6857], ["Mg", 0.8572, 0.9555, 0.8893], ["O", 0.3459, 0.139, 0.9569], ["Mg", 0.7138, 0.0221, 0.648], ["Al", 0.0001, 0.2197, 0.6957], ["Al", 0.4508, 0.1945, 0.882], ["O", 0.8245, 0.423, 0.6732], ["Mg", 0.8278, 0.1728, 0.8983], ["O", 0.8714, 0.6117, 0.8638], ["O", 0.4487, 0.275, 0.8135], ["Al", 0.8882, 0.9161, 0.6537], ["O", 0.4283, 0.3459, 0.6738], ["Mg", 0.0905, 0.1844, 0.752], ["O", 0.275, 0.2542, 0.7717], ["Mg", 0.5844, 0.9643, 0.7815], ["N", 0.2031, 0.3367, 0.9589], ["O", 0.3318, 0.1672, 0.6261], ["O", 0.7213, 0.86, 0.963], ["N", 0.4854, 0.4951, 0.6259], ["N", 0.1077, 0.3831, 0.7496], ["Al", 0.5016, 0.9366, 0.914], ["O", 0.0161, 0.4859, 0.9602], ["O", 0.3557, 0.652, 0.7194], ["Mg", 0.3278, 0.2879, 0.9331], ["N", 0.8332, 0.2314, 0.6345], ["O", 0.1775, 0.5965, 0.8081], ["Al", 0.7492, 0.0135, 0.7048], ["Mg", 0.9597, 0.7149, 0.9011], ["Al", 0.7671, 0.8451, 0.7492], ["O", 0.603, 0.1121, 0.8086], ["O", 0.3868, 0.7618, 0.8988], ["O", 0.3074, 0.6617, 0.9614], ["Al", 0.8175, 0.7642, 0.7925], ["O", 0.1202, 0.0584, 0.8445], ["Mg", 0.3011, 0.1925, 0.6967], ["O", 0.6029, 0.3597, 0.8756], ["O", 0.9719, 0.9196, 0.8025], ["O", 0.0421, 0.5379, 0.6304], ["Al", 0.153, 0.6614, 0.9494], ["O", 0.9848, 0.1683, 0.8789], ["O", 0.1695, 0.8477, 0.6278], ["Al", 0.4691, 0.9935, 0.6631], ["O", 0.4176, 0.7644, 0.7817], ["O", 0.146, 0.9203, 0.899], ["Al", 0.1866, 0.013, 0.639], ["N", 0.2066, 0.367, 0.8291], ["O", 0.1576, 0.8104, 0.963], ["Al", 0.1146, 0.8903, 0.8099], ["O", 0.6672, 0.8447, 0.7217], ["O", 0.0142, 0.9706, 0.9619], ["O", 0.1212, 0.8861, 0.7242], ["Al", 0.6291, 0.6581, 0.6401], ["N", 0.7143, 0.848, 0.6336], ["N", 0.8887, 0.0459, 0.6793], ["Mg", 0.9991, 0.3288, 0.8545], ["Mg", 0.7268, 0.0196, 0.9448], ["Al", 0.4712, 0.332, 0.6389], ["O", 0.7719, 0.5336, 0.9145], ["Mg", 0.8332, 0.4035, 0.9318], ["Al", 0.2694, 0.5575, 0.8348], ["N", 0.9046, 0.4993, 0.7318], ["O", 0.2202, 0.7549, 0.7527], ["Mg", 0.8485, 0.6176, 0.6694], ["N", 0.2952, 0.9596, 0.7955], ["Mg", 0.2991, 0.9816, 0.7505], ["Al", 0.7915, 0.227, 0.8127], ["O", 0.4035, 0.1702, 0.7297], ["O", 0.6907, 0.5495, 0.7036], ["Al", 0.3828, 0.7776, 0.7447]]}, "structure_after_r2scan": {"lattice_angstrom": [[9.567, 5.524, 0.0], [-9.567, 5.524, 0.0], [0.0, 0.0, 47.498]], "sites_fractional": [["Ga", 0.0021, 0.5078, 0.5908], ["Ga", 0.1617, 0.8342, 0.5882], ["Ga", 0.9962, 0.0029, 0.5897], ["Ga", 0.1612, 0.3359, 0.5904], ["Ga", 0.3317, 0.6704, 0.5923], ["Ga", 0.3315, 0.1691, 0.5865], ["Ga", 0.4928, 0.5019, 0.5879], ["Ga", 0.6738, 0.841, 0.5936], ["Ga", 0.4994, 0.0003, 0.5915], ["Ga", 0.6602, 0.335, 0.5894], ["Ga", 0.8225, 0.6631, 0.5938], ["Ga", 0.8286, 0.182, 0.5941], ["N", 0.1677, 0.6717, 0.5767], ["N", 0.3322, 0.0003, 0.5767], ["N", 0.1629, 0.1693, 0.5766], ["N", 0.3252, 0.5034, 0.5764], ["N", 0.5018, 0.8336, 0.5786], ["N", 0.4965, 0.3356, 0.575], ["N", 0.6656, 0.6713, 0.5771], ["N", 0.8334, 0.0124, 0.5788], ["N", 0.6612, 0.1689, 0.577], ["N", 0.8314, 0.5029, 0.5786], ["N", 0.9908, 0.8307, 0.5777], ["N", 0.9958, 0.3385, 0.5772], ["Ga", 0.1675, 0.6666, 0.5359], ["Ga", 0.3343, 0.9996, 0.5357], ["Ga", 0.1655, 0.1674, 0.5356], ["Ga", 0.3317, 0.5007, 0.5359], ["Ga", 0.5006, 0.8326, 0.5372], ["Ga", 0.5003, 0.3341, 0.5348], ["Ga", 0.6677, 0.6684, 0.5365], ["Ga", 0.8323, 0.002, 0.5371], ["Ga", 0.6665, 0.1666, 0.5364], ["Ga", 0.8335, 0.5012, 0.5368], ["Ga", 0.9975, 0.8321, 0.5363], ["Ga", 0.9986, 0.3333, 0.5365], ["N", 0.0, 0.5, 0.5226], ["N", 0.1667, 0.8333, 0.5226], ["N", 0.0, 0.0, 0.5226], ["N", 0.1667, 0.3333, 0.5226], ["N", 0.3333, 0.6667, 0.5226], ["N", 0.3333, 0.1667, 0.5226], ["N", 0.5, 0.5, 0.5226], ["N", 0.6667, 0.8333, 0.5226], ["N", 0.5, 0.0, 0.5226], ["N", 0.6667, 0.3333, 0.5226], ["N", 0.8333, 0.6667, 0.5226], ["N", 0.8333, 0.1667, 0.5226], ["Ga", 0.0, 0.5, 0.4813], ["Ga", 0.1667, 0.8333, 0.4813], ["Ga", 0.0, 0.0, 0.4813], ["Ga", 0.1667, 0.3333, 0.4813], ["Ga", 0.3333, 0.6667, 0.4813], ["Ga", 0.3333, 0.1667, 0.4813], ["Ga", 0.5, 0.5, 0.4813], ["Ga", 0.6667, 0.8333, 0.4813], ["Ga", 0.5, 0.0, 0.4813], ["Ga", 0.6667, 0.3333, 0.4813], ["Ga", 0.8333, 0.6667, 0.4813], ["Ga", 0.8333, 0.1667, 0.4813], ["N", 0.1667, 0.6667, 0.4679], ["N", 0.3333, 1.0, 0.4679], ["N", 0.1667, 0.1667, 0.4679], ["N", 0.3333, 0.5, 0.4679], ["N", 0.5, 0.8333, 0.4679], ["N", 0.5, 0.3333, 0.4679], ["N", 0.6667, 0.6667, 0.4679], ["N", 0.8333, 1.0, 0.4679], ["N", 0.6667, 0.1667, 0.4679], ["N", 0.8333, 0.5, 0.4679], ["N", 0.0, 0.8333, 0.4679], ["N", 1.0, 0.3333, 0.4679], ["Ga", 0.1667, 0.6667, 0.4267], ["Ga", 0.3333, 1.0, 0.4267], ["Ga", 0.1667, 0.1667, 0.4267], ["Ga", 0.3333, 0.5, 0.4267], ["Ga", 0.5, 0.8333, 0.4267], ["Ga", 0.5, 0.3333, 0.4267], ["Ga", 0.6667, 0.6667, 0.4267], ["Ga", 0.8333, 1.0, 0.4267], ["Ga", 0.6667, 0.1667, 0.4267], ["Ga", 0.8333, 0.5, 0.4267], ["Ga", 0.0, 0.8333, 0.4267], ["Ga", 1.0, 0.3333, 0.4267], ["N", 0.0, 0.5, 0.4132], ["N", 0.1667, 0.8333, 0.4132], ["N", 0.0, 0.0, 0.4132], ["N", 0.1667, 0.3333, 0.4132], ["N", 0.3333, 0.6667, 0.4132], ["N", 0.3333, 0.1667, 0.4132], ["N", 0.5, 0.5, 0.4132], ["N", 0.6667, 0.8333, 0.4132], ["N", 0.5, 0.0, 0.4132], ["N", 0.6667, 0.3333, 0.4132], ["N", 0.8333, 0.6667, 0.4132], ["N", 0.8333, 0.1667, 0.4132], ["Ga", 0.0, 0.5, 0.372], ["Ga", 0.1667, 0.8333, 0.372], ["Ga", 0.0, 0.0, 0.372], ["Ga", 0.1667, 0.3333, 0.372], ["Ga", 0.3333, 0.6667, 0.372], ["Ga", 0.3333, 0.1667, 0.372], ["Ga", 0.5, 0.5, 0.372], ["Ga", 0.6667, 0.8333, 0.372], ["Ga", 0.5, 0.0, 0.372], ["Ga", 0.6667, 0.3333, 0.372], ["Ga", 0.8333, 0.6667, 0.372], ["Ga", 0.8333, 0.1667, 0.372], ["N", 0.1667, 0.6667, 0.3585], ["N", 0.3333, 1.0, 0.3585], ["N", 0.1667, 0.1667, 0.3585], ["N", 0.3333, 0.5, 0.3585], ["N", 0.5, 0.8333, 0.3585], ["N", 0.5, 0.3333, 0.3585], ["N", 0.6667, 0.6667, 0.3585], ["N", 0.8333, 1.0, 0.3585], ["N", 0.6667, 0.1667, 0.3585], ["N", 0.8333, 0.5, 0.3585], ["N", 0.0, 0.8333, 0.3585], ["N", 1.0, 0.3333, 0.3585], ["H", 0.3333, 1.0, 0.337], ["H", 0.1667, 0.1667, 0.337], ["H", 0.3333, 0.5, 0.337], ["H", 0.5, 0.8333, 0.337], ["H", 0.6667, 0.6667, 0.337], ["H", 0.6667, 0.1667, 0.337], ["H", 0.8333, 0.5, 0.337], ["H", 0.0, 0.8333, 0.337], ["H", 1.0, 0.3333, 0.337], ["Ga", 0.0008, 0.4939, 0.0005], ["Ga", 0.1677, 0.8313, 0.0013], ["Ga", 0.0081, 0.9986, 0.9997], ["Ga", 0.1751, 0.3272, 0.9969], ["Ga", 0.3323, 0.6655, 0.9998], ["Ga", 0.336, 0.1601, 0.9976], ["Ga", 0.4999, 0.4969, 0.0056], ["Ga", 0.6719, 0.8315, 0.0004], ["Ga", 0.5025, 0.9888, 0.9945], ["Ga", 0.67, 0.327, 0.9972], ["Ga", 0.8395, 0.666, 0.0028], ["Ga", 0.8376, 0.1664, 0.0054], ["N", 0.1654, 0.662, 0.0142], ["N", 0.3406, 0.9973, 0.0122], ["N", 0.1737, 0.1631, 0.0131], ["N", 0.3344, 0.4994, 0.0136], ["N", 0.5032, 0.8292, 0.0126], ["N", 0.5007, 0.3287, 0.0127], ["N", 0.6678, 0.664, 0.0147], ["N", 0.8405, 0.0003, 0.0139], ["N", 0.6665, 0.1597, 0.0129], ["N", 0.8345, 0.4941, 0.0134], ["N", 0.0035, 0.8326, 0.0153], ["N", 0.0071, 0.3309, 0.0133], ["Ga", 0.1664, 0.6664, 0.0548], ["Ga", 0.3351, 0.0002, 0.0535], ["Ga", 0.1681, 0.1663, 0.0539], ["Ga", 0.3321, 0.5002, 0.0549], ["Ga", 0.5001, 0.8339, 0.0538], ["Ga", 0.4996, 0.3308, 0.0545], ["Ga", 0.6672, 0.6673, 0.0557], ["Ga", 0.8348, 0.9995, 0.0552], ["Ga", 0.6646, 0.1651, 0.0542], ["Ga", 0.8332, 0.4984, 0.0544], ["Ga", 0.0012, 0.834, 0.0554], ["Ga", 0.0023, 0.3342, 0.0549], ["N", 0.0, 0.5, 0.0682], ["N", 0.1667, 0.8333, 0.0682], ["N", 0.0, 0.0, 0.0682], ["N", 0.1667, 0.3333, 0.0682], ["N", 0.3333, 0.6667, 0.0682], ["N", 0.3333, 0.1667, 0.0682], ["N", 0.5, 0.5, 0.0682], ["N", 0.6667, 0.8333, 0.0682], ["N", 0.5, 0.0, 0.0682], ["N", 0.6667, 0.3333, 0.0682], ["N", 0.8333, 0.6667, 0.0682], ["N", 0.8333, 0.1667, 0.0682], ["Ga", 0.0, 0.5, 0.1094], ["Ga", 0.1667, 0.8333, 0.1094], ["Ga", 0.0, 0.0, 0.1094], ["Ga", 0.1667, 0.3333, 0.1094], ["Ga", 0.3333, 0.6667, 0.1094], ["Ga", 0.3333, 0.1667, 0.1094], ["Ga", 0.5, 0.5, 0.1094], ["Ga", 0.6667, 0.8333, 0.1094], ["Ga", 0.5, 0.0, 0.1094], ["Ga", 0.6667, 0.3333, 0.1094], ["Ga", 0.8333, 0.6667, 0.1094], ["Ga", 0.8333, 0.1667, 0.1094], ["N", 0.1667, 0.6667, 0.1228], ["N", 0.3333, 1.0, 0.1228], ["N", 0.1667, 0.1667, 0.1228], ["N", 0.3333, 0.5, 0.1228], ["N", 0.5, 0.8333, 0.1228], ["N", 0.5, 0.3333, 0.1228], ["N", 0.6667, 0.6667, 0.1228], ["N", 0.8333, 1.0, 0.1228], ["N", 0.6667, 0.1667, 0.1228], ["N", 0.8333, 0.5, 0.1228], ["N", 0.0, 0.8333, 0.1228], ["N", 1.0, 0.3333, 0.1228], ["Ga", 0.1667, 0.6667, 0.164], ["Ga", 0.3333, 1.0, 0.164], ["Ga", 0.1667, 0.1667, 0.164], ["Ga", 0.3333, 0.5, 0.164], ["Ga", 0.5, 0.8333, 0.164], ["Ga", 0.5, 0.3333, 0.164], ["Ga", 0.6667, 0.6667, 0.164], ["Ga", 0.8333, 1.0, 0.164], ["Ga", 0.6667, 0.1667, 0.164], ["Ga", 0.8333, 0.5, 0.164], ["Ga", 0.0, 0.8333, 0.164], ["Ga", 1.0, 0.3333, 0.164], ["N", 0.0, 0.5, 0.1775], ["N", 0.1667, 0.8333, 0.1775], ["N", 0.0, 0.0, 0.1775], ["N", 0.1667, 0.3333, 0.1775], ["N", 0.3333, 0.6667, 0.1775], ["N", 0.3333, 0.1667, 0.1775], ["N", 0.5, 0.5, 0.1775], ["N", 0.6667, 0.8333, 0.1775], ["N", 0.5, 0.0, 0.1775], ["N", 0.6667, 0.3333, 0.1775], ["N", 0.8333, 0.6667, 0.1775], ["N", 0.8333, 0.1667, 0.1775], ["Ga", 0.0, 0.5, 0.2187], ["Ga", 0.1667, 0.8333, 0.2187], ["Ga", 0.0, 0.0, 0.2187], ["Ga", 0.1667, 0.3333, 0.2187], ["Ga", 0.3333, 0.6667, 0.2187], ["Ga", 0.3333, 0.1667, 0.2187], ["Ga", 0.5, 0.5, 0.2187], ["Ga", 0.6667, 0.8333, 0.2187], ["Ga", 0.5, 0.0, 0.2187], ["Ga", 0.6667, 0.3333, 0.2187], ["Ga", 0.8333, 0.6667, 0.2187], ["Ga", 0.8333, 0.1667, 0.2187], ["N", 0.1667, 0.6667, 0.2322], ["N", 0.3333, 1.0, 0.2322], ["N", 0.1667, 0.1667, 0.2322], ["N", 0.3333, 0.5, 0.2322], ["N", 0.5, 0.8333, 0.2322], ["N", 0.5, 0.3333, 0.2322], ["N", 0.6667, 0.6667, 0.2322], ["N", 0.8333, 1.0, 0.2322], ["N", 0.6667, 0.1667, 0.2322], ["N", 0.8333, 0.5, 0.2322], ["N", 0.0, 0.8333, 0.2322], ["N", 1.0, 0.3333, 0.2322], ["H", 0.3333, 1.0, 0.2537], ["H", 0.1667, 0.1667, 0.2537], ["H", 0.3333, 0.5, 0.2537], ["H", 0.5, 0.8333, 0.2537], ["H", 0.6667, 0.6667, 0.2537], ["H", 0.6667, 0.1667, 0.2537], ["H", 0.8333, 0.5, 0.2537], ["H", 0.0, 0.8333, 0.2537], ["H", 1.0, 0.3333, 0.2537], ["O", 0.3131, 0.2306, 0.8932], ["O", 0.4831, 0.1033, 0.9091], ["Mg", 0.3504, 0.5394, 0.9397], ["O", 0.5256, 0.624, 0.6746], ["Al", 0.1362, 0.8418, 0.6887], ["Al", 0.8511, 0.8305, 0.9491], ["Al", 0.7002, 0.2742, 0.6527], ["O", 0.198, 0.0176, 0.6756], ["O", 0.3719, 0.0704, 0.8547], ["Mg", 0.5505, 0.772, 0.8745], ["O", 0.6177, 0.3272, 0.6276], ["Al", 0.4329, 0.1012, 0.8175], ["O", 0.4025, 0.4274, 0.726], ["Al", 0.1837, 0.9655, 0.8645], ["O", 0.8687, 0.2915, 0.7808], ["Mg", 0.6098, 0.448, 0.8004], ["O", 0.0537, 0.6582, 0.6784], ["N", 0.8542, 0.382, 0.8367], ["O", 0.5386, 0.1687, 0.6733], ["Mg", 0.165, 0.9651, 0.939], ["Mg", 0.0054, 0.6059, 0.8315], ["O", 0.1784, 0.4779, 0.916], ["Al", 0.5158, 0.6889, 0.8006], ["Mg", 0.0785, 0.3897, 0.7949], ["O", 0.87, 0.8323, 0.9136], ["O", 0.1364, 0.1911, 0.7112], ["O", 0.1449, 0.3473, 0.6289], ["Al", 0.9276, 0.3434, 0.7464], ["N", 0.4931, 0.4843, 0.9299], ["O", 0.0426, 0.717, 0.7922], ["O", 0.0934, 0.6609, 0.915], ["O", 0.7769, 0.6373, 0.6329], ["Mg", 0.5179, 0.7697, 0.6953], ["Mg", 0.3167, 0.4982, 0.6466], ["N", 0.6713, 0.9686, 0.9019], ["Al", 0.7523, 0.5216, 0.7374], ["O", 0.5251, 0.9973, 0.6294], ["O", 0.934, 0.9904, 0.7447], ["N", 0.529, 0.0008, 0.9549], ["Mg", 0.1755, 0.2361, 0.8663], ["O", 0.8215, 0.674, 0.9652], ["Al", 0.3309, 0.3397, 0.806], ["Al", 0.9414, 0.0133, 0.8303], ["Al", 0.0062, 0.3656, 0.6443], ["O", 0.6089, 0.4064, 0.7593], ["O", 0.8842, 0.2167, 0.9414], ["Al", 0.1785, 0.7001, 0.6467], ["O", 0.2959, 0.846, 0.6732], ["Al", 0.5135, 0.1561, 0.9458], ["Al", 0.6062, 0.506, 0.8989], ["Mg", 0.5488, 0.109, 0.7138], ["Al", 0.7659, 0.6887, 0.8526], ["O", 0.4941, 0.9667, 0.7452], ["O", 0.4651, 0.5115, 0.795], ["O", 0.4502, 0.6888, 0.8362], ["Al", 0.2368, 0.7556, 0.791], ["Al", 0.4282, 0.311, 0.7502], ["Al", 0.265, 0.4712, 0.7307], ["O", 0.9402, 0.8193, 0.6775], ["Al", 0.2069, 0.6255, 0.8957], ["Al", 0.7842, 0.4231, 0.8685], ["O", 0.0246, 0.9952, 0.6286], ["N", 0.0673, 0.3987, 0.6822], ["O", 0.3116, 0.6668, 0.6322], ["O", 0.7448, 0.6257, 0.8175], ["O", 0.8821, 0.1301, 0.8223], ["Al", 0.0624, 0.3543, 0.9417], ["O", 0.8536, 0.1925, 0.721], ["Mg", 0.0077, 0.973, 0.7079], ["Mg", 0.6626, 0.5072, 0.9499], ["Al", 0.9664, 0.4833, 0.6946], ["N", 0.6871, 0.8183, 0.7849], ["O", 0.1135, 0.8158, 0.8433], ["O", 0.8193, 0.697, 0.7562], ["O", 0.1575, 0.5542, 0.8625], ["N", 0.6578, 0.3236, 0.9584], ["Al", 0.5201, 0.4912, 0.6961], ["Mg", 0.0282, 0.703, 0.7495], ["O", 0.8226, 0.87, 0.8522], ["O", 0.8589, 0.3612, 0.8939], ["O", 0.6189, 0.6311, 0.8745], ["N", 0.5934, 0.9743, 0.6862], ["Mg", 0.8587, 0.9646, 0.8892], ["O", 0.3444, 0.1412, 0.9572], ["Mg", 0.7124, 0.0187, 0.6485], ["Al", 0.0056, 0.221, 0.6957], ["Al", 0.4445, 0.1955, 0.8822], ["O", 0.8154, 0.4172, 0.6731], ["Mg", 0.8199, 0.1755, 0.8999], ["O", 0.8666, 0.6131, 0.8645], ["O", 0.4496, 0.2723, 0.8141], ["Al", 0.8863, 0.9138, 0.6542], ["O", 0.4257, 0.3438, 0.6749], ["Mg", 0.0924, 0.1788, 0.7526], ["O", 0.2785, 0.2502, 0.7722], ["Mg", 0.5938, 0.9649, 0.7832], ["N", 0.199, 0.337, 0.9588], ["O", 0.3257, 0.1642, 0.6263], ["O", 0.7182, 0.8588, 0.9631], ["N", 0.4768, 0.4908, 0.6266], ["N", 0.1119, 0.38, 0.752], ["Al", 0.4994, 0.9413, 0.9139], ["O", 0.0142, 0.4887, 0.9605], ["O", 0.3688, 0.6517, 0.723], ["Mg", 0.3229, 0.2883, 0.9333], ["N", 0.8242, 0.2262, 0.6336], ["O", 0.176, 0.5931, 0.8091], ["Al", 0.753, 0.0148, 0.7053], ["Mg", 0.9576, 0.7197, 0.901], ["Al", 0.7715, 0.8436, 0.7498], ["O", 0.6015, 0.1095, 0.8101], ["O", 0.3836, 0.7679, 0.8993], ["O", 0.3053, 0.6642, 0.9616], ["Al", 0.8162, 0.7588, 0.7928], ["O", 0.1082, 0.058, 0.8467], ["Mg", 0.3018, 0.1851, 0.6974], ["O", 0.5987, 0.3604, 0.8765], ["O", 0.9708, 0.9141, 0.803], ["O", 0.0359, 0.533, 0.6297], ["Al", 0.1511, 0.6633, 0.9493], ["O", 0.9823, 0.1812, 0.8815], ["O", 0.1672, 0.8432, 0.6278], ["Al", 0.4656, 0.9857, 0.6637], ["O", 0.4197, 0.7648, 0.7835], ["O", 0.142, 0.9207, 0.8993], ["Al", 0.183, 0.0077, 0.6395], ["N", 0.2105, 0.3674, 0.8291], ["O", 0.1563, 0.8124, 0.963], ["Al", 0.1126, 0.8834, 0.8096], ["O", 0.6758, 0.8464, 0.7219], ["O", 0.0123, 0.9718, 0.9618], ["O", 0.1209, 0.8794, 0.7242], ["Al", 0.6234, 0.6533, 0.6409], ["N", 0.7124, 0.8438, 0.6336], ["N", 0.8903, 0.0456, 0.6793], ["Mg", 0.9941, 0.3498, 0.8611], ["Mg", 0.7208, 0.0165, 0.9449], ["Al", 0.4653, 0.3279, 0.6398], ["O", 0.7683, 0.5373, 0.915], ["Mg", 0.8347, 0.4137, 0.9323], ["Al", 0.2696, 0.555, 0.8354], ["N", 0.907, 0.4941, 0.7318], ["O", 0.2253, 0.7546, 0.7534], ["Mg", 0.8442, 0.6128, 0.6698], ["N", 0.2937, 0.9555, 0.7961], ["Mg", 0.2985, 0.9764, 0.7513], ["Al", 0.7911, 0.2261, 0.8142], ["O", 0.4048, 0.1636, 0.7301], ["O", 0.6916, 0.5438, 0.7046], ["Al", 0.3905, 0.7815, 0.7468]]}, "definitions": "The barrier for holes is the channel's valence edge less the insulator's, and that for electrons is the insulator's conduction edge less the channel's. By our own rule, the glass's valence edge passes over one filled level for every 20 anions, which in oxides usually puts it 0.2 to 0.7 eV under the highest, and with nitrogen can put it further. Its conduction edge passes over up to as many empty levels that are spread over fewer than ten atoms.", "run_times": ["r²SCAN and HSE06 on the channel's crystal (4 atoms): 11 s on 16 vCPUs (Intel Xeon).", "melt, quench and vibrations of the glass with PET-MAD, 6 runs (131 atoms): 2,327 to 3,266 s each on 4 vCPUs (AMD EPYC).", "r²SCAN relaxation of the glass in the DFT code, 6 runs (131 atoms): 96 to 586 s each on 16 vCPUs (AMD EPYC, Intel Xeon).", "levels of the glass in the DFT code, once with HSE06 and twice with dielectric-dependent PBE0, 6 runs (131 atoms): 287 to 531 s each on 16 vCPUs (AMD EPYC, Intel Xeon).", "melt and quench of the insulator on the channel with PET-MAD, 10 runs (318 atoms): 1,454 to 3,241 s each on 16 vCPUs (AMD EPYC, Intel Xeon).", "r²SCAN relaxation of the stack in the DFT code, 10 runs (408 atoms): 329 to 1,126 s each on 16 vCPUs (AMD EPYC, Intel Xeon)."]}